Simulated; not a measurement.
{"formula": "Rb2Pt(CN)4", "space_group": "Imma", "property": "elastic stiffness", "method": {"name": "r²SCAN, from the stresses under strains of about 1% with the atoms relaxed, at 0 K", "program": "dft", "known_error": "In our tests of r²SCAN on semiconductors and insulators without moments, the bulk modulus was typically 6% from the measured one (167 crystals), and the shear modulus 4%, mostly too high (57)."}, "notes": ["The constants are the independent ones, in Voigt's notation, with x along a and y in the plane of a and b.", "The first three moduli are a polycrystal's, as Hill's means of Reuss's and Voigt's bounds, and they give the sound speeds and the Debye temperature. The hydrostatic bulk modulus is a single crystal's, in the limit of zero pressure. The minimum conductivity is Cahill's estimate of what vibrations alone would carry in the same solid fully disordered, at high temperature, and isn't the crystal's.", "An elastically stable crystal can still have unstable vibrations.", "The values leave out spin–orbit coupling.", "The remaining notes are on the crystal's structure and ground state.", "The gap in r²SCAN is typically 20 to 30% too narrow, by our tests.", "With spin–orbit coupling a gap in r²SCAN is usually too narrow, so it needn't be nearer the real one than the gap without."], "caution": "Some of these results are doubtful; see the notes after them.", "values": {"bulk_modulus_GPa": 18.7, "shear_modulus_GPa": 6.0, "young_modulus_GPa": 16.3, "poisson_ratio": 0.35, "elastically_stable": true, "elastic_constants_GPa": {"C11": 17.4, "C12": 10.5, "C13": 10.8, "C22": 52.5, "C23": 20.4, "C33": 41.1, "C44": 7.5, "C55": 3.4, "C66": 2.5}, "density_g_per_cm3": 3.36, "hydrostatic_bulk_modulus_GPa": 15.8, "bulk_modulus_bounds_GPa": [15.8, 21.6], "shear_modulus_bounds_GPa": [4.7, 7.3], "universal_anisotropy_index": 3.1, "bulk_over_shear_modulus": 3.11, "young_moduli_along_x_y_z_GPa": [13.9, 40.6, 30.2], "linear_compressibilities_along_x_y_z_per_TPa": [48.5, 6.0, 8.6], "longitudinal_sound_speed_km_per_s": 2.82, "transverse_sound_speed_km_per_s": 1.34, "mean_sound_speed_km_per_s": 1.5, "debye_temperature_K": 162, "minimum_lattice_thermal_conductivity_W_per_m_K": 0.4}, "structure": {"cell": {"a": 7.435, "b": 11.167, "c": 11.184}, "sites": [["Rb", "4a", 0, 0, 0], ["Rb", "4e", 0, 0.25, 0.7221], ["Pt", "4c", 0.25, 0.25, 0.25], ["C", "8g", 0.25, 0.0727, 0.25], ["C", "8i", 0.2373, 0.25, 0.0733], ["N", "8g", 0.25, 0.5315, 0.25], ["N", "8i", 0.2206, 0.25, 0.9699]], "relaxed_in": "r²SCAN", "starting_structure": "a measured one from the Crystallography Open Database"}, "ground_state": {"method": "r²SCAN", "program": "dft", "energy_above_hull_meV_per_atom": 0, "magnetic_order": "none"}, "notes_on_the_results": {"notes": ["The crystal is so anisotropic that its polycrystal's moduli are only a rough guide."]}, "run_times": {"this_property": ["r²SCAN relaxation in a fixed cell for the elastic constants, 7 runs (22 atoms, 45 k-points): from 12 s (3 steps) to 20 s (5 steps) on 16 vCPUs (AMD EPYC), summing to 1.8 min."]}}